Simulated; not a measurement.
{"formula": "MgAg3Al2", "space_group": "P4/mmm", "property": "plasma frequency and Fermi velocity", "method": {"name": "r²SCAN", "program": "The DFT code and BoltzTraP2 26.3.1", "known_error": "In our tests on 28 metals, its plasma frequencies missed the measured ones by 13% in the median and were mostly too high, most of all in the magnets Fe and FeSn, at 1.7 and 2.6 times the measured."}, "notes": ["BoltzTraP2 interpolated the bands from 1265 irreducible k-points. The sums over the Fermi surface are at 300 K, without spin–orbit coupling. The plasma frequency is Drude's, unscreened. All electrons are taken to have one mean free path λ, which isn't calculated. Correlations that make electrons heavier are left out."], "values": {"plasma_frequency_eV": 6.76, "rms_fermi_velocity_1e5_m_per_s": 11.3, "resistivity_times_mean_free_path_1e-16_ohm_m2": 13.2, "lowest_plasma_frequency_eV": 6.23, "highest_plasma_frequency_eV": 7.01, "resistivity_times_mean_free_path_along_best_axis_1e-16_ohm_m2": 12.1, "resistivity_times_mean_free_path_along_worst_axis_1e-16_ohm_m2": 16.0}, "structure": {"cell": {"a": 3.229, "c": 9.614}, "sites": [["Mg", "1a", 0, 0, 0], ["Ag", "1d", 0.5, 0.5, 0.5], ["Ag", "2h", 0.5, 0.5, 0.1803], ["Al", "2g", 0, 0, 0.3358]], "relaxed_in": "r²SCAN", "starting_structure": "a calculated one from the Alexandria database"}, "ground_state": {"method": "r²SCAN", "program": "dft", "energy_above_hull_meV_per_atom": 56, "magnetic_order": "none"}, "notes_on_the_results": {"notes": ["The plasma frequency is 7.01 eV in the ab plane and 6.23 along c, with a root mean square of 6.76. On their own k-mesh, these sums have 0.23 states per eV and atom at the Fermi level.", "The resistivity times λ is 12.1 × 10⁻¹⁶ Ω m² in the ab plane and 16.0 along c, with a harmonic mean of 13.2."]}, "run_times": {"this_property": ["r²SCAN single point with band energies, 5 runs (6 atoms, 432 k-points): from 9 s (bands at 84 k-points) to 28 s (bands at 320 k-points) on 4 vCPUs (AMD EPYC), summing to 90 s.", "r²SCAN single point with band energies, 2 runs (6 atoms, 432 k-points): 9 s (bands at 480 k-points) and 15 s (bands at 1,265 k-points) on 16 vCPUs.", "BoltzTraP2, band interpolation and Boltzmann transport, 4 runs (6 atoms): from 8 s (5 bands, 84 irreducible k-points) to 16 s (7 bands, 1,265 irreducible k-points) on 4 vCPUs (AMD EPYC), summing to 44 s.", "Together these used 15 vCPU-minutes."]}}